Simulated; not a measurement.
{"formula": "Co2Pt", "space_group": "I4/mmm", "property": "optical response and colour of a metal", "method": {"name": "r²SCAN", "program": "dft", "known_error": "In our tests on 21 metals, its reflectance near 633 nm missed the measured one by 4 percentage points in the median, but by 19 to 28 in copper, TiN and AuAl₂, and in an earlier test by 38 in VN."}, "notes": ["The spectrum is that of independent particles, without local fields or spin–orbit coupling. The free electrons' damping isn't calculated, but taken as 0.1 eV. The transitions between bands are smeared by 0.1 eV, and their lifetimes, which would smooth peaks and dips, are left out.", "A reflectance is a flat surface's at normal incidence, and the colour is that of its mirror reflection in daylight. They and ε are means over polarisations. The film is free-standing and has that mean ε, and the sunlight is AM1.5G. The sphere is far smaller than the wavelength, and a value for a range is a mean over photon energy.", "These are the figures of the magnetic order that is given, and can change much with that order. The plasma energy and colour can be far off if the moments are false.", "The lowest plasmon is taken as the first energy at which ε₁ rises through zero with an ε₂ under 2, or under 5 if that zero is sharp.", "The remaining notes are on the crystal's structure and ground state.", "r²SCAN puts the magnetic metals Cr, Fe and Co too low in energy beside many of their compounds, so one that has been made can seem unstable, most of all where that element is among its competing phases.", "r²SCAN can give a metal moments that are too large, or that the real one lacks, and can choose the wrong order."], "values": {"unscreened_plasma_energy_of_free_electrons_eV": 7.07, "least_unscreened_plasma_energy_over_polarisations_eV": 6.41, "polarisation_of_plasmon_and_onset": "across c", "lowest_plasmon_eV": null, "interband_onset_eV": null, "reflectance_percent": {"450 nm": 67, "550 nm": 67, "633 nm": 68, "650 nm": 68}, "permittivity_at_633_nm": {"ε1": -13, "ε2": 25}, "interband_ε2": {"0.5 eV": 72, "0.75 eV": 51, "1 eV": 45, "1.25 eV": 41, "1.5 eV": 33, "2 eV": 24, "3 eV": 12, "5 eV": 5.6}, "plasmonic_quality_−ε1/ε2_at_633_nm": 0.51, "colour_CIELAB": {"L*": 86, "a*": -1, "b*": 1, "C*": 1}, "sunlight_absorbed_by_an_opaque_piece_percent": 28, "daylight_through_a_10_nm_film_percent": 17, "width_of_hyperbolic_range_eV": 0.0, "absorption_of_a_small_sphere_in_water_um2_per_um3": {"400 to 700 nm": 13, "700 to 1350 nm": 3.1}, "mean_interband_ε2_from_800_to_2500_nm": 47}, "structure": {"cell": {"a": 2.654, "c": 10.601}, "sites": [["Co", "4e", 0, 0, 0.3232], ["Pt", "2a", 0, 0, 0]], "relaxed_in": "r²SCAN", "starting_structure": "a calculated one from the Alexandria database"}, "ground_state": {"method": "r²SCAN", "program": "dft", "energy_above_hull_meV_per_atom": 69, "magnetic_order": "ferromagnetic"}, "notes_on_the_results": {"notes": ["The free electrons' plasma energy is 7.07 eV (7.4 across c and 6.4 along c). The plasmon is given for light polarised across c, where the crystal conducts best. That polarisation's ε₁ first rises through zero at 7.67 eV, but with an ε₂ of 4.1 that is too damped to count as a plasmon. With such a loss a zero counts only if its width is under a fifth of its energy, and this one's width is 4.66 eV. That polarisation has no plasmon up to 24 eV.", "For light polarised across c, the ε₂ of the transitions between bands is already over 1 at 0.3 eV, the lowest energy that is looked at, so no onset is given.", "The absorption of a small sphere of it in water has no strong, clear peak between 0.5 and 5 eV, but rises to 94 μm² per μm³ by 5 eV. The sphere's plasmon needs ε₁ near −3.5 and a small ε₂.", "From 7.44 eV to 7.67 eV, ε₁ is negative for one polarisation and positive for another. But to count as hyperbolic it has to be larger in size than ε₂ in both, and no such range is 0.05 eV wide. Within that stretch it comes nearest at 7.51 eV, where ε is −0.22 + 3.9i across c and 0.20 + 3.6i along c.", "The remaining notes are on the crystal's structure and ground state.", "Another structure of this formula, one from Alexandria in space group Pnma, lies 29 meV per atom below the crystal."]}, "run_times": {"this_property": ["r²SCAN single point with independent-particle optics (3 atoms, 6,561 k-points, 58 bands, k·p interpolation between the k-points, spin-polarised): 2.5 min on 4 vCPUs (Intel Xeon)."]}}